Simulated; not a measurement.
{"formula": "LaEuRu4Si4", "space_group": "P4/mmm", "property": "optical response and colour of a metal", "method": {"name": "r²SCAN", "program": "dft", "known_error": "In our tests on 21 metals, its reflectance near 633 nm missed the measured one by 4 percentage points in the median, but by 19 to 28 in copper, TiN and AuAl₂, and in an earlier test by 38 in VN."}, "notes": ["The spectrum is that of independent particles, without local fields or spin–orbit coupling. The free electrons' damping isn't calculated, but taken as 0.1 eV. The transitions between bands are smeared by 0.1 eV, and their lifetimes, which would smooth peaks and dips, are left out.", "A reflectance is a flat surface's at normal incidence, and the colour is that of its mirror reflection in daylight. They and ε are means over polarisations. The film is free-standing and has that mean ε, and the sunlight is AM1.5G. The sphere is far smaller than the wavelength, and a value for a range is a mean over photon energy.", "The lowest plasmon is taken as the first energy at which ε₁ rises through zero with an ε₂ under 2, or under 5 if that zero is sharp. The strongest peak of energy loss can lie far higher. Over 8 eV ε₁ often grazes zero, so the plasmon can be many eV wide, and another zero could have counted. Its energy hasn't been tested against measurement.", "The remaining notes are on the crystal's structure and ground state.", "r²SCAN puts Eu's filled 4f levels too high, which narrows the gap of a compound of divalent Eu or closes it, and its volume can be 5% too small. It also binds trivalent Eu too weakly, by about 0.6 eV for each Eu atom beyond its usual error, in our test against measurement.", "r²SCAN can choose the wrong magnetic order in a metal."], "caution": "The crystal's structure or ground state is in some doubt; see the notes after the results.", "values": {"unscreened_plasma_energy_of_free_electrons_eV": 3.59, "least_unscreened_plasma_energy_over_polarisations_eV": 3.19, "polarisation_of_plasmon_and_onset": "along c", "lowest_plasmon_eV": 16.13, "interband_onset_eV": null, "reflectance_percent": {"450 nm": 39, "550 nm": 47, "633 nm": 46, "650 nm": 45}, "permittivity_at_633_nm": {"ε1": 6.0, "ε2": 16}, "interband_ε2": {"0.5 eV": 45, "0.75 eV": 23, "1 eV": 28, "1.25 eV": 15, "1.5 eV": 12, "2 eV": 16, "3 eV": 11, "5 eV": 9.6}, "colour_CIELAB": {"L*": 74, "a*": -3, "b*": 8, "C*": 8}, "sunlight_absorbed_by_an_opaque_piece_percent": 50, "daylight_through_a_10_nm_film_percent": 29, "width_of_hyperbolic_range_eV": 0.0, "absorption_of_a_small_sphere_in_water_um2_per_um3": {"400 to 700 nm": 17, "700 to 1350 nm": 7.8}, "mean_interband_ε2_from_800_to_2500_nm": 22}, "structure": {"cell": {"a": 4.219, "c": 9.921}, "sites": [["La", "1a", 0, 0, 0], ["Eu", "1d", 0.5, 0.5, 0.5], ["Ru", "4i", 0, 0.5, 0.2513], ["Si", "2g", 0, 0, 0.3612], ["Si", "2h", 0.5, 0.5, 0.143]], "relaxed_in": "r²SCAN", "starting_structure": "a guess, made by putting other elements into another crystal's structure, and relaxing or resizing it with learned potentials"}, "ground_state": {"method": "r²SCAN", "program": "dft", "energy_above_hull_meV_per_atom": 3, "magnetic_order": "ferromagnetic", "kind_of_order_is_decided_in_this_method": false}, "notes_on_the_results": {"notes": ["The free electrons' plasma energy is 3.59 eV (3.2 across c and 4.3 along c). The plasmon is given for light polarised along c, where the crystal conducts best. That polarisation's ε₁ first rises through zero at 1.59 eV, but with an ε₂ of 11 that is too damped to count as a plasmon. The lowest zero that is sharp, or has little loss, is the plasmon at 16.13 eV.", "Up to 8 eV, the mean ε₂ of the transitions between bands has local peaks of 16 at 2.0 eV and 11 at 4.7 eV. For light polarised along c, the ε₂ of the transitions between bands is already over 1 at 0.3 eV, the lowest energy that is looked at, so no onset is given. A clear window, in which it stays under 1 just above the plasmon, is looked for only where the plasmon lies under 5 eV.", "Between 0.5 and 5 eV, a small sphere of it in water absorbs with its most prominent peak at 4.08 eV, where its cross-section for each volume is 37 μm² per μm³ and ε is 0.60 + 7.6i for the polarisation that absorbs most. By 5 eV that cross-section has risen further, to 48. The sphere's plasmon needs ε₁ near −3.5 and a small ε₂.", "From 5.54 eV to 6.59 eV, ε₁ is negative for one polarisation and positive for another, and that is the widest of several such stretches. But to count as hyperbolic it has to be larger in size than ε₂ in both, and no such range is 0.05 eV wide. Within that stretch it comes nearest at 6.22 eV, where ε is 1.3 + 6.1i across c and −1.3 + 6.2i along c.", "These are the figures of the magnetic order that is given, and can change much with that order. The plasma energy and colour can be far off if the moments are false. r²SCAN misplaces the f levels of La and Eu, so the transitions from or to them are unreliable.", "The remaining notes are on the crystal's structure and ground state.", "The magnetic order is undecided, since the lowest states are too close to rank with confidence."]}, "run_times": {"this_property": ["r²SCAN single point with independent-particle optics (10 atoms, 576 k-points, 158 bands, k·p interpolation between the k-points, spin-polarised): 2.0 min on 16 vCPUs (Intel Xeon)."]}}